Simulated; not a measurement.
{"title": "GeH₃SiH₃(g) + H* → GeH₃* + SiH₄(g), at a surface Ge atom next to Ge on H-covered Si(001)-2×1", "sort": "exchange with a surface group", "process": "epitaxy on Si from the vapour, or its doping, pretreatment or contamination", "equation": "GeH₃SiH₃(g) + H* → GeH₃* + SiH₄(g)", "surface": "H-covered Si(001)-2×1: rows of dimers, eight to a cell. Each dangling bond bears H. The site is the two atoms of one dimer (Ge and Ge), which each bear H. The step takes place at the first of those two atoms. In the equation, * marks a group on the surface.", "molecules": ["germylsilane"], "series": [{"series": "exchange with a surface group, as the reaction changes (crystal: Si; face: (001)-2×1; cover of the other sites: H; at a surface Ge atom next to Ge)", "what_changes": "the reaction", "here": "GeH₃SiH₃(g) + H* → GeH₃* + SiH₄(g)"}, {"series": "exchange with a surface group, as the site's atoms change (reaction: GeH₃SiH₃(g) + H* → GeH₃* + SiH₄(g); crystal: Si; face: (001)-2×1; cover of the other sites: H)", "what_changes": "the site's atoms", "here": "at a surface Ge atom next to Ge"}], "method": {"slab": "The slab has 7 atomic layers, and was built at the bulk's r²SCAN+rVV10 lattice constants. Its lowest two layers are held, as is the underside's ending of H. The top's reconstruction and cover were chosen, and weren't tested against others. For this record DFT relaxed all but the 64 held atoms of the slab's 160 (Ge₂Si₁₁₀H₄₈), in a periodic cell of 15.37 by 15.37 Å at 90° (2.36 nm²) that is 27.5 Å high. Any DFT that went into making the slab beforehand, as for its lattice constants, was done in our DFT code, another plane-wave PAW code.", "dft": "Plane-wave PAW DFT in VASP 6.6.1, with a cutoff of 500 eV, the single k-point (0.25, 0.25), Gaussian smearing of 0.02 eV and a dipole correction. Each gas is one molecule in a box, at the same cutoff. The PAW datasets are VASP's Ge_d, H_GW and Si, whose projectors are applied in real space on slabs. Structures were converged on r²SCAN+rVV10's own forces, to 0.03 eV/Å unless a doubt says otherwise, by our optimiser, in which a learned potential only chooses the next point. Each energy is then a single point from a fresh start, with its total moment held at a whole number. Where a closed shell on a slab had orbitals that polarise easily, or a narrow gap, a start with opposed moments was tried too, and a triplet if that won, if the gap was narrow or, in r²SCAN+rVV10, if one atom had filled and empty levels close together. A molecule with a small gap was tried at other total moments. Other methods began from r²SCAN+rVV10's moments, and on a slab kept an open shell's total. The lowest state is given, and that search can miss a lower one. The values in HSE06-D3(BJ), rev-vdW-DF2 and RPBE are such single points on r²SCAN+rVV10's structures, and not those methods' own minima or saddles. RPBE has no dispersion term, so can put a state that dispersion binds, as it does a large adsorbed molecule, far too high. Short launches in RPBE start each run, seed its spins, and print the charges of r²SCAN+rVV10's orbitals, which they then hold still. Their energies and forces, of which VASP can warn, aren't used.", "search": "Paths were searched with the potential PET-MAD (PET-MAD-S 1.6, learned from r²SCAN without spin), with D3(BJ) added. From 2 choices of reacting atoms it relaxed 112 poses with the bonds half made, tried to climb from 16 of them to saddles, and drove the bonds from 10 other starts, and found 3 paths, repeats included. The choices were of these sorts: the two bonds swap partners; the molecule's Ge atom gives one of its own H atoms to the leaving group, and takes the surface's. 3 of the lowest paths were then tried in DFT. The record gives one that runs downhill from the gas if there is one, and otherwise the lowest, preferring those without side reactions. Each saddle has a negative curvature in DFT, and was followed down on both sides. A lower path, or another reaction altogether, may exist. Any barrier between the gas and the path's start wasn't searched for in DFT.", "clusters": "A value “on a cluster” is the slab's in HSE06-D3(BJ), plus the named method's less HSE06-D3(BJ)'s on H16Ge3Si3, which is cut from each structure around the reacting atoms, with H on its 8 cut bonds. A gas is its own cluster. Those runs are PySCF's, all-electron and scalar-relativistic (X2C), with density fitting and no counterpoise correction. The functionals are in x2c-TZVPPall with added diffuse functions, and the VV10 and rVV10 terms are evaluated on densities that were converged without them. CCSD(T) is on restricted Hartree–Fock orbitals in x2c-TZVPPall, with a frozen core, and without the empty natural orbitals that MP2 and HSE06 hardly fill. MP2 adds those orbitals and the step to x2c-QZVPPall with diffuse functions, without extrapolating. Whatever the cluster leaves out, such as most of a molecule's binding by dispersion, stays the hybrid's. As a test of the cut, the change from r²SCAN+rVV10 to HSE06-D3(BJ) in the barrier differs by 0.08 eV between cluster and slab, or 5% of that value. In six other cases, ωB97M-V's values on a cluster lay a mean 0.07 eV (6%) from its values on the whole slab in our DFT code, mostly binding more, and 0.19 eV (25%) for one adsorption.", "zero_point_terms": "They are harmonic, from the vibrations of 14 atoms at and around the reacting bonds, with all the others held. Each is for r²SCAN+rVV10's own states, and needn't suit a method whose value is between others. DFT's are from central differences of 0.03 Å, which soften the turning of an X–H, so that a free H₂'s or HF's reads up to about 200i cm⁻¹. "}, "known_errors": ["This sort of step hasn't been checked against measurements. Where 17 of our saddles' energies from the gas were set against experiments, mostly for small molecules on silicon and metals, r²SCAN+rVV10 was off by 0.38 eV on average (70% of their mean size), and too low in 16. On the same structures the error was 0.30 eV (55%) in rev-vdW-DF2, 0.28 eV (51%) in RPBE. These checks, and any counts of repeated searches, are from calculations in our DFT code, another code. On our DFT code's structures for 81 cases, VASP's barriers and energies differed from that code's by a mean 0.016 eV in r²SCAN+rVV10 (1.4% of their mean size), by 0.009 eV or less in HSE06-D3(BJ) and RPBE (under 1%), and by 0.031 eV in rev-vdW-DF2 (3%). In the 38 quickest of 64 cases that were repeated whole, r²SCAN+rVV10's values differed by a median 0.013 eV (1%). But three of those searches ended with another path or site, and had values up to fourfold, or 1.5 eV, apart.", "In 94 random steps of this kind, a second search with two to four times the tries found a path more than 0.1 eV lower, or one with no barrier, in 6, where barriers averaged 1.0 eV. Six slower ones hadn't ended, and neither search can find a mechanism that wasn't among its routes.", "In our DFT code, a finer k-mesh moved barriers and reaction energies by under 0.01 eV on average (under 1%), and by 0.17 eV at most.", "Energies are electronic ones, extrapolated to no smearing, with no zero-point, thermal or entropy terms and no spin–orbit coupling. They hold for this slab and coverage, and the slab's size wasn't varied for this case."], "reacting_bonds": {"site_and_mechanism": "the molecule's Ge atom gives one of its own H atoms to the leaving group, and takes the surface's", "bonds_to_form": ["Ge161–Ge11", "Ge161–H159", "H166–Si162"], "bonds_to_break": ["Ge161–Si162", "Ge161–H166", "Ge11–H159"]}, "outcome": "Two saddles were found on the path.", "values": [{"quantity": "barrier", "definition": "The energy of saddle 1 less that of the adsorbed complex. It's the path's largest rise from a minimum to a later saddle. The path itself starts 0.08 eV above the latter, and no barrier between those two was calculated.", "eV": {"r²SCAN+rVV10": 1.56, "CCSD(T) on a cluster": 1.75, "HSE06-D3(BJ)": 1.7, "rev-vdW-DF2": 1.49, "RPBE": 1.2, "ωB97M-V on a cluster": 1.74}, "agreement": "The slab's 3 methods with dispersion span 0.21 eV, or 13% of r²SCAN+rVV10's value.", "zero_point_term_to_add_eV": {"r²SCAN+rVV10": -0.07}}, {"quantity": "saddle's energy from the gas", "definition": "The energy of saddle 1 less that of the reactants apart. It's negative where the saddle lies below the gas's level.", "eV": {"r²SCAN+rVV10": 1.21, "CCSD(T) on a cluster": 1.27, "HSE06-D3(BJ)": 1.17, "rev-vdW-DF2": 1.13, "RPBE": 1.62, "ωB97M-V on a cluster": 1.24}, "agreement": "The slab's 3 methods with dispersion agree on the sign, and span 0.08 eV, or 7% of r²SCAN+rVV10's value. RPBE, without dispersion, has the same sign as r²SCAN+rVV10.", "zero_point_term_to_add_eV": {"r²SCAN+rVV10": -0.04}}, {"quantity": "reverse barrier", "definition": "The energy of saddle 1 less that of the path's end. It's the largest such rise on the way back from the path's end.", "eV": {"r²SCAN+rVV10": 1.78, "CCSD(T) on a cluster": 2.01, "HSE06-D3(BJ)": 1.89, "rev-vdW-DF2": 1.74, "RPBE": 1.73, "ωB97M-V on a cluster": 1.95}, "agreement": "The slab's 3 methods with dispersion span 0.15 eV, or 8% of r²SCAN+rVV10's value.", "zero_point_term_to_add_eV": {"r²SCAN+rVV10": -0.05}}, {"quantity": "largest rise", "definition": "Each method's own largest rise from one state to a later one, between the reactants and the products, among the states that it calculated. In r²SCAN+rVV10 it's from the adsorbed complex to saddle 1.", "eV": {"r²SCAN+rVV10": 1.56, "CCSD(T) on a cluster": 1.75, "HSE06-D3(BJ)": 1.7, "rev-vdW-DF2": 1.49, "RPBE": 1.62, "ωB97M-V on a cluster": 1.74}, "agreement": "The slab's 3 methods with dispersion span 0.21 eV, or 13% of r²SCAN+rVV10's value.", "zero_point_term_to_add_eV": {"r²SCAN+rVV10": -0.07}}, {"quantity": "adsorption energy", "definition": "The energy of the adsorbed complex less that of the reactants apart. It's negative where the gas binds, before it reacts. Only places near the reacting sites were searched.", "eV": {"r²SCAN+rVV10": -0.35, "CCSD(T) on a cluster": -0.49, "HSE06-D3(BJ)": -0.53, "rev-vdW-DF2": -0.35, "RPBE": 0.42, "ωB97M-V on a cluster": -0.5}, "agreement": "The slab's 3 methods with dispersion agree on the sign, and span 0.18 eV, or 51% of r²SCAN+rVV10's value. RPBE, without dispersion, has the opposite sign to r²SCAN+rVV10.", "zero_point_term_to_add_eV": {"r²SCAN+rVV10": 0.03}}, {"quantity": "reaction energy", "definition": "The energy of the products apart less that of the reactants apart. It's negative where the step releases energy. The surface after was relaxed from this path's end, and may not be in its lowest form.", "eV": {"r²SCAN+rVV10": -0.42, "CCSD(T) on a cluster": -0.54, "HSE06-D3(BJ)": -0.5, "rev-vdW-DF2": -0.44, "RPBE": -0.22, "ωB97M-V on a cluster": -0.51}, "agreement": "The slab's 3 methods with dispersion agree on the sign, and span 0.08 eV, or 19% of r²SCAN+rVV10's value. RPBE, without dispersion, has the same sign as r²SCAN+rVV10.", "zero_point_term_to_add_eV": {"r²SCAN+rVV10": -0.01}}, {"quantity": "reaction energy before anything leaves", "definition": "The energy of the path's end less that of the reactants apart.", "eV": {"r²SCAN+rVV10": -0.57, "CCSD(T) on a cluster": -0.74, "HSE06-D3(BJ)": -0.73, "rev-vdW-DF2": -0.61, "RPBE": -0.11, "ωB97M-V on a cluster": -0.71}, "agreement": "The slab's 3 methods with dispersion agree on the sign, and span 0.16 eV, or 28% of r²SCAN+rVV10's value. RPBE, without dispersion, has the same sign as r²SCAN+rVV10.", "zero_point_term_to_add_eV": {"r²SCAN+rVV10": 0.01}}, {"quantity": "desorption energy of what leaves", "definition": "The energy of the products apart less that of the path's end. It includes the surface's relaxation afterwards, and no barrier to it was searched for.", "eV": {"r²SCAN+rVV10": 0.15, "CCSD(T) on a cluster": 0.21, "HSE06-D3(BJ)": 0.22, "rev-vdW-DF2": 0.17, "RPBE": -0.11, "ωB97M-V on a cluster": 0.21}, "agreement": "The slab's 3 methods with dispersion agree on the sign, and span 0.07 eV, or 47% of r²SCAN+rVV10's value. RPBE, without dispersion, has the opposite sign to r²SCAN+rVV10.", "zero_point_term_to_add_eV": {"r²SCAN+rVV10": -0.03}}], "rate_constants": {"about": "log₁₀ of rates in s⁻¹ over one saddle at one site, by harmonic transition-state theory. Each takes its method's energies, and r²SCAN+rVV10's quantum vibrations of the atoms that the zero-point terms cover, with those under 50 cm⁻¹ raised to that. The spread is that of the methods with dispersion. It isn't the whole error, since tunnelling, other paths, anharmonic motion and the other atoms' entropy are left out. None is given where a barrier is too low for the theory, or from a molecule that the method binds by under 3kT. They haven't been checked against measurements, and aren't rates of growth or etching.", "tables": [{"of": "From the gas over saddle 1. It's for a free site and an ideal gas at 1 Torr, and holds while adsorbed molecules mostly desorb again. None is given where they would mostly fill the site.", "rates": [{"celsius": 400, "log10_per_second": {"r²SCAN+rVV10": -6.7, "CCSD(T) on a cluster": -7.1, "HSE06-D3(BJ)": -6.4, "rev-vdW-DF2": -6.1, "RPBE": -9.8, "ωB97M-V on a cluster": -6.9}, "spread_in_decades": 1.0}, {"celsius": 600, "log10_per_second": {"r²SCAN+rVV10": -4.5, "CCSD(T) on a cluster": -4.8, "HSE06-D3(BJ)": -4.2, "rev-vdW-DF2": -4.0, "RPBE": -6.8, "ωB97M-V on a cluster": -4.6}, "spread_in_decades": 0.8}, {"celsius": 800, "log10_per_second": {"r²SCAN+rVV10": -3.0, "CCSD(T) on a cluster": -3.3, "HSE06-D3(BJ)": -2.8, "rev-vdW-DF2": -2.6, "RPBE": -5.0, "ωB97M-V on a cluster": -3.1}, "spread_in_decades": 0.7}, {"celsius": 1000, "log10_per_second": {"r²SCAN+rVV10": -2.0, "CCSD(T) on a cluster": -2.2, "HSE06-D3(BJ)": -1.8, "rev-vdW-DF2": -1.7, "RPBE": -3.6, "ωB97M-V on a cluster": -2.1}, "spread_in_decades": 0.5}]}, {"of": "From the adsorbed complex over saddle 1. The molecule can desorb instead, so this doesn't rank gases by how readily they react.", "rates": [{"celsius": 400, "log10_per_second": {"r²SCAN+rVV10": 2.2, "CCSD(T) on a cluster": 0.7, "HSE06-D3(BJ)": 1.1, "rev-vdW-DF2": 2.7, "RPBE": null, "ωB97M-V on a cluster": 0.8}, "spread_in_decades": 2.0}, {"celsius": 600, "log10_per_second": {"r²SCAN+rVV10": 4.8, "CCSD(T) on a cluster": 3.7, "HSE06-D3(BJ)": 4.0, "rev-vdW-DF2": 5.2, "RPBE": null, "ωB97M-V on a cluster": 3.8}, "spread_in_decades": 1.5}, {"celsius": 800, "log10_per_second": {"r²SCAN+rVV10": 6.4, "CCSD(T) on a cluster": 5.5, "HSE06-D3(BJ)": 5.8, "rev-vdW-DF2": 6.8, "RPBE": null, "ωB97M-V on a cluster": 5.6}, "spread_in_decades": 1.3}, {"celsius": 1000, "log10_per_second": {"r²SCAN+rVV10": null, "CCSD(T) on a cluster": 6.8, "HSE06-D3(BJ)": 7.0, "rev-vdW-DF2": null, "RPBE": null, "ωB97M-V on a cluster": 6.9}}]}, {"of": "Backwards from the path's end over saddle 1. The molecule can desorb instead, so this doesn't rank gases by how readily they react.", "rates": [{"celsius": 400, "log10_per_second": {"r²SCAN+rVV10": null, "CCSD(T) on a cluster": -3.2, "HSE06-D3(BJ)": -2.3, "rev-vdW-DF2": null, "RPBE": null, "ωB97M-V on a cluster": -2.8}}]}]}, "notes": ["Where two minima follow each other on the path, the saddle between them wasn't located. They can differ in conformation or in bonding.", "HSE06-D3(BJ)'s exact exchange is on VASP's coarser grid (PRECFOCK = Fast). "], "states": {"about": "All of these are r²SCAN+rVV10's, unless a key names another method. An atom's number is its place in the cell, and a bonded neighbour is any atom within about 1.3 times the sum of the covalent radii, which at a saddle can be a mere contact. Energies count from the surface before the step, with any arriving gas far away. An imaginary wavenumber is from DFT's curvature along a direction that the optimiser's model gave, so its size is roughly a lower limit. Stiff vibrations are the harmonic ones above 1300 cm⁻¹, of the atoms around the reacting bonds alone. A slab's gap and edges are those of the whole thin slab at its k-points, surface states and underside included, so they aren't the material's own. Those points omit Γ, so they can overstate even the slab's gap, and serve only to compare states. Where a molecule has no bound empty level, its LUMO is a state of its box. The dipole is the whole cell's, and is positive where its positive end is on top. Bader's charges are left out where their basins were doubtful, and on a slab with covalent bonds between like atoms, where their signs can mislead. Hirshfeld's are on another scale, and are usually several times smaller. ", "in_order": [{"state": "the surface before the step", "is": "a minimum", "lengths_Å": {"Ge11–H159": 1.54}, "stiff_vibrations_per_cm": [2061, 2067], "bonded_neighbours_Å": {"Ge11": "H159 1.54, Si23 2.39, Si27 2.39, Ge12 2.49", "H159": "Ge11 1.54"}, "hirshfeld_charges_e": {"Ge11": 0.06, "H159": -0.06}, "gap_eV": {"r²SCAN+rVV10": 1.99, "HSE06-D3(BJ)": 2.42}, "band_edges_from_the_vacuum_eV": {"r²SCAN+rVV10": {"highest_filled": -5.38, "lowest_empty": -3.39}, "HSE06-D3(BJ)": {"highest_filled": -5.62, "lowest_empty": -3.2}}, "dipole_e_Å": 0.21}, {"state": "the arriving gas", "is": "a molecule of GeSiH₆", "lengths_Å": {"H166–Si162": 3.24, "Ge161–Si162": 2.36, "Ge161–H166": 1.53}, "stiff_vibrations_per_cm": [2130, 2144, 2145, 2215, 2228, 2229], "bonded_neighbours_Å": {"Ge161": "H167 1.53, H166 1.53, H168 1.53, Si162 2.36", "H166": "Ge161 1.53"}, "hirshfeld_charges_e": {"Ge161": 0.18, "Si162": 0.23, "H166": -0.06}, "homo_lumo_gap_eV": {"r²SCAN+rVV10": 7.08, "HSE06-D3(BJ)": 7.29}}, {"state": "the adsorbed complex", "is": "a minimum off the path, the lowest that was found with the gas whole, which may lie at another site", "energy_eV": -0.35, "lengths_Å": {"H166–Si162": 3.26, "Ge161–Si162": 2.38, "Ge161–H166": 1.53, "Ge161–H159": 2.84, "Si162–H159": 2.79}, "stiff_vibrations_per_cm": [2057, 2065, 2102, 2124, 2133, 2192, 2209, 2216], "bonded_neighbours_Å": {"H159": "Ge11 1.54", "Ge161": "H166 1.53, H168 1.53, H167 1.53, Si162 2.38", "H166": "Ge161 1.53"}, "hirshfeld_charges_e": {"H159": -0.06, "Ge161": 0.17, "Si162": 0.21, "H166": -0.06}, "gap_eV": {"r²SCAN+rVV10": 1.99, "HSE06-D3(BJ)": 2.42}, "dipole_e_Å": 0.21}, {"state": "the path's start", "is": "a minimum", "energy_eV": -0.27, "lengths_Å": {"Ge161–Ge11": 4.68, "Ge161–H159": 3.84, "H166–Si162": 3.23, "Ge161–Si162": 2.37, "Ge161–H166": 1.53, "Ge11–H159": 1.54}}, {"state": "saddle 1", "is": "a saddle", "energy_eV": 1.21, "lengths_Å": {"Ge161–Ge11": 3.81, "Ge161–H159": 2.96, "H166–Si162": 1.77, "Ge161–Si162": 2.42, "Ge161–H166": 1.72, "Ge11–H159": 1.54}, "angles_deg": {"Si162–Ge161–Ge11": 142, "H166–Ge161–Ge11": 170, "H159–Ge11–Ge161": 46, "Si162–Ge161–H159": 158, "H166–Ge161–H159": 148, "Ge11–H159–Ge161": 112, "Ge161–Si162–H166": 45, "Ge161–H166–Si162": 88}, "imaginary_wavenumber_per_cm": 339, "stiff_vibrations_per_cm": [1552, 2050, 2060, 2070, 2086, 2149, 2190, 2250], "bonded_neighbours_Å": {"Ge11": "H159 1.54, Si27 2.39, Si23 2.39, Ge12 2.49", "H159": "Ge11 1.54", "Ge161": "H167 1.54, H168 1.54, H166 1.72, Si162 2.42", "H166": "Ge161 1.72, Si162 1.77"}, "hirshfeld_charges_e": {"Ge11": 0.05, "H159": -0.06, "Ge161": 0.11, "Si162": 0.27, "H166": -0.04}, "gap_eV": {"r²SCAN+rVV10": 1.98, "HSE06-D3(BJ)": 2.41}, "dipole_e_Å": 0.24}, {"state": "intermediate 1", "is": "a minimum", "energy_eV": 0.98, "lengths_Å": {"Ge161–Ge11": 2.81, "Ge161–H159": 1.93, "H166–Si162": 1.49, "Ge161–Si162": 3.26, "Ge161–H166": 2.46, "Ge11–H159": 1.62}}, {"state": "intermediate 2", "is": "a minimum", "energy_eV": 0.98, "lengths_Å": {"Ge161–Ge11": 2.69, "Ge161–H159": 1.83, "H166–Si162": 1.48, "Ge161–Si162": 4.67, "Ge161–H166": 3.5, "Ge11–H159": 1.66}}, {"state": "saddle 2", "is": "a saddle", "energy_eV": 1.01, "lengths_Å": {"Ge161–Ge11": 2.54, "Ge161–H159": 1.73, "H166–Si162": 1.48, "Ge161–Si162": 4.99, "Ge161–H166": 3.84, "Ge11–H159": 1.82}, "angles_deg": {"Si162–Ge161–Ge11": 115, "H166–Ge161–Ge11": 117, "H159–Ge11–Ge161": 43, "Si162–Ge161–H159": 148, "H166–Ge161–H159": 158, "Ge11–H159–Ge161": 91, "Ge161–Si162–H166": 33, "Ge161–H166–Si162": 134}, "stiff_vibrations_per_cm": [1435, 1970, 2010, 2070, 2221, 2231, 2238, 2241], "bonded_neighbours_Å": {"Ge11": "H159 1.82, Si23 2.39, Si27 2.41, Ge12 2.52, Ge161 2.54", "H159": "Ge161 1.73, Ge11 1.82", "Ge161": "H167 1.56, H168 1.56, H159 1.73, Ge11 2.54", "H166": "Si162 1.48"}, "hirshfeld_charges_e": {"Ge11": 0.07, "H159": -0.05, "Ge161": 0.07, "Si162": 0.28, "H166": -0.07}, "gap_eV": {"r²SCAN+rVV10": 1.92, "HSE06-D3(BJ)": 2.33}, "dipole_e_Å": 0.1}, {"state": "the path's end", "is": "a minimum", "energy_eV": -0.57, "lengths_Å": {"Ge161–Ge11": 2.42, "Ge161–H159": 1.53, "H166–Si162": 1.48, "Ge161–Si162": 5.6, "Ge161–H166": 4.46, "Ge11–H159": 3.27}, "stiff_vibrations_per_cm": [2055, 2114, 2135, 2138, 2224, 2233, 2238, 2242], "bonded_neighbours_Å": {"Ge11": "Si23 2.40, Si27 2.40, Ge161 2.42, Ge12 2.50", "H159": "Ge161 1.53", "Ge161": "H168 1.53, H167 1.53, H159 1.53, Ge11 2.42", "H166": "Si162 1.48"}, "hirshfeld_charges_e": {"Ge11": 0.0, "H159": -0.06, "Ge161": 0.18, "Si162": 0.28, "H166": -0.07}, "gap_eV": {"r²SCAN+rVV10": 1.99, "HSE06-D3(BJ)": 2.42}, "dipole_e_Å": 0.24}, {"state": "the surface after the step", "is": "a minimum", "lengths_Å": {"Ge161–Ge11": 2.42, "Ge161–H159": 1.53, "Ge11–H159": 3.28}, "stiff_vibrations_per_cm": [2056, 2116, 2137, 2139], "bonded_neighbours_Å": {"Ge11": "Si27 2.40, Si23 2.40, Ge161 2.42, Ge12 2.50", "H159": "Ge161 1.53", "Ge161": "H168 1.53, H167 1.53, H159 1.53, Ge11 2.42"}, "hirshfeld_charges_e": {"Ge11": 0.0, "H159": -0.06, "Ge161": 0.18}, "gap_eV": {"r²SCAN+rVV10": 1.99, "HSE06-D3(BJ)": 2.42}, "band_edges_from_the_vacuum_eV": {"r²SCAN+rVV10": {"highest_filled": -5.37, "lowest_empty": -3.38}, "HSE06-D3(BJ)": {"highest_filled": -5.61, "lowest_empty": -3.19}}, "dipole_e_Å": 0.23}, {"state": "the leaving gas", "is": "a molecule of SiH₄", "lengths_Å": {"H166–Si162": 1.48}, "stiff_vibrations_per_cm": [2233, 2244, 2244, 2244], "bonded_neighbours_Å": {"H166": "Si162 1.48"}, "hirshfeld_charges_e": {"Si162": 0.29, "H166": -0.07}, "homo_lumo_gap_eV": {"r²SCAN+rVV10": 8.75, "HSE06-D3(BJ)": 9.01}}]}, "structures": {"about": "Positions in Å of the reacting groups and the atoms that hold them, with the vacuum along +z. The slab is periodic in its plane, so two bonded atoms may be printed a cell apart. The minima and saddles are r²SCAN+rVV10's."}, "run_times": ["relaxations with the learned potential PET-MAD and D3(BJ) (160 atoms): 36 s on 8 vCPUs (AMD EPYC).", "search for the step's paths with the learned potential PET-MAD and D3(BJ) (168 atoms): 4,885 s on 16 vCPUs (AMD EPYC).", "single points of a molecule or a capped cluster in HSE06-D3(BJ), ωB97M-V, r²SCAN+rVV10, in a triple-zeta basis, in PySCF, 8 runs (5 to 22 atoms): 12 to 179 s each on 8 vCPUs (AMD EPYC).", "CCSD(T) of a molecule or a capped cluster in a triple-zeta basis, with MP2 in a quadruple-zeta one, in PySCF, 3 runs (5 to 14 atoms): 8 to 210 s each on 8 vCPUs (AMD EPYC).", "CCSD(T) of a molecule or a capped cluster in a triple-zeta basis, with MP2 in a quadruple-zeta one, in PySCF, 5 runs (17 to 22 atoms): 431 to 1,601 s each on 16 vCPUs (AMD EPYC, Intel Xeon)."]}